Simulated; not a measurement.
{"formula": "Cs2CaYbAs2", "space_group": "P-4m2", "property": "relaxed structure and formation energy", "method": {"name": "r²SCAN+rVV10", "program": "dft", "known_error": "On compounds with a large volume per atom in our tests, it missed measured formation enthalpies by 0.06 eV per atom and volumes by 1.7% on average. Its competing phases and elements may have used any of our builds. Put on one zero, their energies agreed within 0.13 meV per atom in nine of ten, but about one magnetic run in fifty ended in another state."}, "notes": ["A learned potential took the relaxation's first steps, and DFT finished it. No distortion of lower symmetry was looked for, except any that an order of spins or orbitals brings, so the crystal may be unstable against one.", "The hull is built from a list of measured and predicted phases of these elements, in the same method. Most of those were relaxed by a learned potential and then loosely by DFT, which in a few left the potential's cell as it was.", "The formation energy is relative to bcc Cs, fcc Ca, fcc Yb and grey As.", "Our list of phases has no other structure of this formula, so none was compared.", "r²SCAN binds trivalent Yb too weakly, by about 0.6 eV for each Yb atom beyond its usual error, and divalent YbCl₂ by 0.4, in our tests against measurement."], "caution": "Some of these results are doubtful; see the notes after them.", "structure": {"cell": {"a": 5.116, "c": 8.222}, "sites": [["Cs", "2g", 0, 0.5, 0.3747], ["Ca", "1a", 0, 0, 0], ["Yb", "1b", 0.5, 0.5, 0], ["As", "2g", 0, 0.5, 0.8237]], "relaxed_in": "r²SCAN+rVV10", "before_relaxation": {"source": "a calculated one from the Open Quantum Materials Database", "space_group": "P-4m2", "cell": {"a": 5.212, "c": 8.278}, "sites": [["Cs", "2g", 0, 0.5, 0.3735], ["Ca", "1a", 0, 0, 0], ["Yb", "1b", 0.5, 0.5, 0], ["As", "2g", 0, 0.5, 0.8225]]}}, "values": {"formation_energy_eV_per_atom": -1.06, "energy_above_hull_meV_per_atom": 6, "cohesive_energy_eV_per_atom": 3.08, "band_gap_eV": 0.0, "states_at_fermi_level_per_eV_per_atom": 0.22, "unenhanced_sommerfeld_coefficient_mJ_per_K2_per_mol_of_atoms": 0.51, "density_g_per_cm3": 4.85, "volume_Å3_per_atom": 35.87, "magnetic_order": "none", "formation_energy_with_spin_orbit_eV_per_atom": -1.051, "band_gap_with_spin_orbit_eV": 0.0, "states_at_fermi_level_with_spin_orbit_per_eV_per_atom": null, "dimensions_of_bonding": 3, "is_polar": false, "nearest_neighbours_Å": {"Ca–As": 2.94, "Yb–As": 2.94, "Cs–As": 3.69}, "neighbours": {"Cs": "5 As (1 at 3.69 and 4 at 3.97 Å) [CsAs₅ square pyramid; 1 more As at 4.53 Å]", "Ca": "4 As at 2.94 Å and 4 Yb at 3.62 Å [CaAs₄ tetrahedron, angles 104 to 121°]", "Yb": "4 As at 2.94 Å and 4 Ca at 3.62 Å [YbAs₄ tetrahedron, angles 104 to 121°]", "As": "2 Ca at 2.94 Å, 2 Yb at 2.94 Å and 5 Cs (1 at 3.69 and 4 at 3.97 Å)"}, "lowest_mixture_of_other_formulas": [{"formula": "CsCaAs", "space_group": "P4/nmm", "share_of_atoms": 0.5, "formation_energy_eV_per_atom": -1.081, "structure_is_by_analogy": true}, {"formula": "Yb4As3", "space_group": "I-43d", "share_of_atoms": 0.292, "formation_energy_eV_per_atom": -1.538, "structure_is_from": "the Materials Project"}, {"formula": "Cs3As", "space_group": "P6_3cm", "share_of_atoms": 0.167, "formation_energy_eV_per_atom": -0.464, "structure_is_from": "the Materials Project"}, {"formula": "Cs", "share_of_atoms": 0.042}], "energy_above_that_mixture_meV_per_atom": 6}, "notes_on_the_results": {"notes": ["The values with spin–orbit coupling rest on a further run, with no atom moved. All the others leave it out. The states vary steeply with energy near the Fermi level, so their average can be far from the density at that level itself.", "The states at the Fermi level are averaged over about 0.1 eV. Its bands overlap so little that this average may be what gives it most of them, so they and the Sommerfeld coefficient are only rough.", "Through its 4 As, Ca shares edges with 4 Yb, and corners with 4 Ca (Ca–As–Ca 121°). Through its 4 As, Yb shares edges with 4 Ca, and corners with 4 Yb (Yb–As–Yb 121°). That count leaves out Cs.", "No moments survive from a start with parallel spins.", "Any gap is under 0.05 eV, as the valence and conduction bands touch or nearly do. They are at most 0.02 eV apart. r²SCAN puts ytterbium's filled 4f states too high, which often closes a gap. In that functional the crystal's electrons nearly fill whole bands, so the real one may well be a semiconductor.", "With spin–orbit coupling it has no gap, as the valence and conduction bands touch."]}, "run_times": {"relaxation_and_ground_state": ["The learned potential PET-MAD, first guess at the structure, which DFT may not use (6 atoms): 15 s on 4 vCPUs (AMD EPYC).", "r²SCAN+rVV10 single point, 2 runs (6 atoms): 6 s (150 k-points, light settings) and 9 s (36 k-points, spin-polarised) on 4 vCPUs (AMD EPYC).", "r²SCAN+rVV10 relaxation, 2 runs (6 atoms): 17 s (192 k-points, 4 steps) and 19 s (96 k-points, 7 steps) on 4 vCPUs (AMD EPYC).", "r²SCAN+rVV10 relaxation (6 atoms, 392 k-points, 5 steps): 15 s on 16 vCPUs (AMD EPYC).", "r²SCAN+rVV10 single point (6 atoms, 150 k-points, spin-polarised, light settings): 18 s on 4 vCPUs (AMD EPYC).", "r²SCAN+rVV10 single point with band energies, 2 runs (6 atoms, 192 k-points): 8 s (bands at 124 k-points) and 15 s (bands at 335 k-points) on 16 vCPUs (AMD EPYC).", "r²SCAN+rVV10 single point with band energies (6 atoms, 192 k-points, bands at 10 k-points): 10 s on 4 vCPUs (AMD EPYC).", "r²SCAN+rVV10 single point with density of states (6 atoms, 108 k-points, 864-point k-mesh for the density of states): 26 s on 4 vCPUs (AMD EPYC).", "r²SCAN+rVV10+SOC single point with density of states (6 atoms, 108 k-points, 864-point k-mesh for the density of states): 22 s on 16 vCPUs (AMD EPYC).", "r²SCAN+rVV10+SOC single point with band energies (6 atoms, 108 k-points, bands at 13 k-points): 11 s on 16 vCPUs (AMD EPYC).", "Together these used 27 vCPU-minutes."]}}